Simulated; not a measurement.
{"material": "amorphous SiO₂/largely crystalline HfO₂ with an oxide layer of 50% In and 50% Nd", "family": "dipole layers between amorphous silica and largely crystalline hafnia", "design": {"dopant": "Nd", "codopant": "In", "share": 50}, "added_cations_1e14_per_cm2": {"In": 3.63, "Nd": 3.63}, "method": "Learned potentials made this structure. NEP89 quenched the two films, and PET-MAD relaxed them, and then, with every mass set to 25 u, melted the middle of the stack at 5000 K, held it at 3200 K for 4.5 ps, cooled it to 1400 K in 9 ps and then to 100 K, and relaxed it. r²SCAN in our DFT code at 500 eV (PAW, Γ point, dipole correction) then relaxed it for up to 12 steps, towards 0.12 eV/Å. Atoms tagged 0 stayed where the potentials put them, and those tagged 2 moved as one body. The undoped stacks' and crystalline oxides' values were calculated beforehand in our DFT code, with the same PAW files. A threshold shift is the vacuum step of a blank, which is the same stack with a layer of HfO₂, less this stack's. The learned potential is poor for open 4f shells, so it melted La in place of Nd, and only the DFT relaxation tells the two apart. There Nd is trivalent, with its 4f electrons held in the core, so their levels are left out of the gap.", "check_against_measurements": "This method missed its check: for six elements, differences between mean shifts were 0.32 V off, where 0.25 was allowed and predicting no change gives 0.44. That supports a large change's direction, and not its size. The other quantities are unchecked. No measured shift was compared for In. No measured shift was compared for Nd.", "limits": "There is no silicon channel, gate metal or fixed charge, and the layer was put at the interface by hand. The potentials have no explicit long-range electrostatics. PET-MAD's energies favour large dipoles more than r²SCAN's do, so it probably exaggerates differences between layers. The slab's free faces can set its gap. The melt's height is fixed by an assumed volume for each oxide, which the added thickness mostly repeats.", "note": "This is one small glass. Its step scatters from glass to glass by 0.6 to 1.2 V, depending on the layer, so only the mean of many is a prediction. A state's shares are as our DFT code divides it among the atoms, and another division would give other shares.", "caution": "Some of these results are doubtful; see the notes after them.", "zero_of_the_shifts": "The blank only adds HfO₂ to HfO₂, which should shift nothing, yet its vacuum step lies 0.26 ± 0.05 V from that of the stack with no layer, for an unknown cause. So the zero of these shifts is unsure by about that much, and those from the blank were mostly more negative than the measured ones.", "threshold_shift_of_all_cells_V": {"mean": -0.443, "standard_error": 0.072, "cells": 127, "mean_from_the_stack_with_no_layer": -0.181}, "r2SCAN": {"vacuum_step_hafnia_less_silica_eV": -1.212, "slab_gap_eV": 3.95, "highest_filled_state_shares": {"Si": 0.0, "O": 0.95, "Hf": 0.04, "Nd": 0.0, "In": 0.01}, "lowest_empty_state_shares": {"Si": 0.03, "O": 0.58, "Hf": 0.13, "Nd": 0.03, "In": 0.23}, "threshold_shift_V": 0.591, "largest_force_left_eV_per_angstrom": 0.191, "dopants": {"In": {"effective_coordination_number": 4.81, "oxygen_bond_angstrom": 2.13, "share_of_its_oxygens_on_Si": 0.33, "share_of_its_oxygens_on_Hf": 0.67}, "Nd": {"effective_coordination_number": 5.02, "oxygen_bond_angstrom": 2.368, "share_of_its_oxygens_on_Si": 0.6, "share_of_its_oxygens_on_Hf": 0.4}}, "Si_O_Si_bridges": 41, "oxygens_on_one_Si": 14, "O_O_bonds": 0}, "structure_from_the_learned_potentials": {"cell_angstrom": [10.5, 10.5, 30.0], "elements": "Si O O Si Si O O O O Si O O O Si O Si O Si O O O O Si O Si Si Si Si O O Si O O O Si Si Si Si O O O O Si O O O Si O O O O O O O O Si O O O O O O O O O Si O Si O Si O Si O O O Hf O O Hf O Hf Hf Hf O O Hf Hf O Hf O O O Hf O Hf O O O O O Hf Hf O O Hf O Hf O O O O O O Hf Hf O O Hf O O O O O Hf O Hf O O O Hf O Hf O O O Hf Hf O O Hf O O O O Nd Nd In O In O In Nd O O O O O O O In Nd O O O", "tags": "01111010111010101101110001110011001101001000010100111111110111100010000121221121212121122221121111212221221111211112212212112222221221121211212111111111111111111111", "positions_angstrom": [[6.169, 8.598, 8.81], [0.174, 0.747, 12.433], [9.907, 3.208, 9.975], [9.148, 0.627, 11.973], [7.979, 3.306, 13.138], [3.147, 6.063, 7.051], [1.276, 3.606, 11.818], [7.966, 6.501, 6.308], [5.453, 7.976, 10.126], [8.832, 8.781, 13.69], [4.041, 8.422, 16.0], [3.481, 0.656, 8.471], [8.072, 3.763, 14.668], [1.668, 5.991, 7.741], [3.959, 1.063, 16.451], [1.436, 3.488, 6.442], [1.811, 7.554, 11.683], [1.646, 0.759, 13.148], [7.749, 8.847, 9.002], [8.84, 5.618, 17.094], [5.218, 1.029, 10.488], [8.876, 9.791, 14.938], [9.06, 3.06, 6.788], [9.16, 4.525, 7.432], [2.323, 1.757, 8.658], [10.348, 4.131, 11.233], [5.127, 4.466, 12.661], [0.873, 7.019, 10.468], [2.502, 4.258, 5.429], [5.231, 5.897, 5.651], [8.703, 7.768, 9.78], [6.462, 3.531, 12.556], [0.892, 1.212, 9.18], [1.892, 6.64, 9.221], [6.174, 7.383, 11.467], [5.573, 1.173, 16.174], [6.396, 6.218, 6.795], [1.42, 8.256, 13.098], [6.425, 4.864, 7.732], [9.197, 1.808, 7.821], [8.179, 1.71, 12.73], [5.918, 7.503, 7.651], [6.14, 3.351, 7.155], [2.119, 2.193, 7.106], [5.834, 2.175, 8.225], [2.779, 2.834, 9.766], [3.899, 4.96, 6.078], [1.983, 7.304, 14.293], [10.445, 3.09, 5.847], [4.702, 3.563, 6.406], [2.166, 9.7, 13.195], [2.745, 1.52, 12.187], [0.073, 5.67, 10.841], [9.127, 4.078, 12.288], [5.567, 5.964, 12.056], [2.699, 2.952, 11.376], [3.995, 3.825, 11.711], [9.038, 0.785, 10.358], [7.493, 2.953, 6.273], [2.249, 5.444, 16.028], [7.745, 7.173, 10.98], [10.2, 8.181, 10.326], [1.596, 1.462, 14.572], [9.209, 6.753, 8.639], [0.376, 6.528, 6.821], [5.028, 0.92, 8.889], [8.356, 9.749, 12.384], [9.854, 1.72, 9.304], [5.696, 10.062, 8.389], [9.309, 6.097, 7.191], [1.32, 4.409, 7.802], [1.063, 6.357, 15.342], [7.437, 10.183, 22.753], [9.876, 9.408, 17.913], [2.184, 2.448, 24.519], [5.688, 3.819, 23.044], [3.753, 2.9, 19.121], [0.706, 5.077, 19.048], [3.939, 6.403, 24.146], [0.072, 7.659, 19.644], [2.187, 3.818, 23.046], [3.86, 7.991, 20.364], [9.187, 9.069, 23.046], [6.3, 0.985, 20.56], [5.69, 5.258, 24.57], [6.303, 9.735, 19.295], [0.515, 6.11, 20.777], [7.436, 7.657, 22.562], [0.439, 6.404, 24.146], [0.434, 7.656, 22.562], [9.187, 7.699, 24.519], [5.601, 8.944, 21.002], [3.677, 9.689, 17.396], [5.689, 0.008, 24.569], [0.98, 2.907, 19.477], [1.751, 10.299, 17.469], [5.23, 6.314, 20.662], [6.964, 5.197, 18.962], [2.184, 7.698, 24.521], [4.502, 4.676, 14.114], [2.186, 9.068, 23.048], [7.439, 6.404, 24.146], [3.932, 7.656, 22.563], [9.261, 1.523, 16.659], [0.437, 1.155, 24.144], [0.437, 10.182, 22.756], [0.967, 9.621, 19.333], [7.912, 0.444, 18.809], [2.239, 9.092, 20.97], [1.312, 1.016, 19.863], [0.433, 2.406, 22.56], [7.906, 7.499, 13.894], [9.327, 10.005, 20.93], [7.293, 6.276, 20.635], [9.311, 7.397, 17.98], [9.187, 0.007, 24.57], [3.931, 2.406, 22.56], [8.38, 1.141, 20.634], [0.439, 4.933, 22.757], [2.188, 0.007, 24.57], [2.161, 3.838, 20.939], [5.685, 2.449, 24.515], [2.609, 6.347, 20.483], [3.977, 4.765, 20.163], [2.19, 5.256, 24.571], [3.938, 1.155, 24.144], [9.184, 2.449, 24.515], [3.938, 4.932, 22.756], [5.685, 7.699, 24.518], [9.188, 3.82, 23.044], [9.44, 2.659, 19.778], [7.438, 1.156, 24.142], [3.937, 10.182, 22.756], [7.751, 8.183, 17.005], [6.006, 2.62, 16.795], [5.687, 9.07, 23.045], [4.446, 1.712, 20.528], [7.433, 2.408, 22.559], [5.425, 3.55, 20.965], [8.361, 10.181, 16.83], [9.188, 5.258, 24.57], [7.715, 7.835, 19.518], [7.438, 4.935, 22.754], [6.234, 5.959, 15.797], [3.664, 3.565, 16.625], [4.707, 7.065, 14.421], [0.78, 1.266, 16.406], [6.188, 10.402, 17.051], [2.077, 6.354, 17.98], [2.564, 8.307, 18.633], [6.111, 6.665, 17.673], [8.099, 3.476, 17.555], [5.731, 8.462, 12.602], [10.347, 8.397, 13.273], [10.361, 5.726, 14.549], [4.338, 0.047, 19.252], [4.007, 5.433, 18.207], [9.134, 5.475, 20.987], [5.077, 8.24, 18.531], [8.325, 5.836, 15.05], [5.824, 0.353, 12.483], [0.548, 7.199, 16.692], [5.905, 0.99, 14.624], [1.432, 2.885, 17.527]]}, "structure_after_r2SCAN": {"cell_angstrom": [10.5, 10.5, 30.0], "elements": "Si O O Si Si O O O O Si O O O Si O Si O Si O O O O Si O Si Si Si Si O O Si O O O Si Si Si Si O O O O Si O O O Si O O O O O O O O Si O O O O O O O O O Si O Si O Si O Si O O O Hf O O Hf O Hf Hf Hf O O Hf Hf O Hf O O O Hf O Hf O O O O O Hf Hf O O Hf O Hf O O O O O O Hf Hf O O Hf O O O O O Hf O Hf O O O Hf O Hf O O O Hf Hf O O Hf O O O O Nd Nd In O In O In Nd O O O O O O O In Nd O O O", "tags": "01111010111010101101110001110011001101001000010100111111110111100010000121221121212121122221121111212221221111211112212212112222221221121211212111111111111111111111", "positions_angstrom": [[6.169, 8.598, 8.81], [0.332, 0.777, 12.363], [9.941, 3.211, 9.979], [9.3, 0.666, 11.97], [8.138, 3.343, 13.133], [3.147, 6.063, 7.051], [1.4, 3.681, 11.736], [7.966, 6.501, 6.308], [5.495, 7.987, 10.154], [9.082, 8.842, 13.687], [4.283, 8.534, 15.889], [3.481, 0.656, 8.471], [8.316, 3.831, 14.658], [1.668, 5.991, 7.741], [4.311, 1.19, 16.364], [1.436, 3.488, 6.442], [1.909, 7.608, 11.585], [1.819, 0.796, 13.062], [7.749, 8.847, 9.002], [9.191, 5.766, 17.016], [5.25, 1.032, 10.48], [9.186, 9.874, 14.905], [9.06, 3.06, 6.788], [9.16, 4.525, 7.432], [2.323, 1.757, 8.658], [10.447, 4.168, 11.196], [5.269, 4.473, 12.668], [0.899, 7.064, 10.452], [2.502, 4.258, 5.429], [5.231, 5.897, 5.651], [8.732, 7.786, 9.768], [6.637, 3.592, 12.546], [0.892, 1.212, 9.18], [1.892, 6.64, 9.221], [6.246, 7.388, 11.472], [5.9, 1.262, 15.969], [6.396, 6.218, 6.795], [1.649, 8.286, 13.03], [6.425, 4.864, 7.732], [9.197, 1.808, 7.821], [8.342, 1.746, 12.737], [5.918, 7.503, 7.651], [6.14, 3.351, 7.155], [2.119, 2.193, 7.106], [5.834, 2.175, 8.225], [2.854, 2.871, 9.702], [3.899, 4.96, 6.078], [2.323, 7.322, 14.152], [10.445, 3.09, 5.847], [4.702, 3.563, 6.406], [2.341, 9.747, 13.098], [2.852, 1.564, 12.068], [0.092, 5.722, 10.83], [9.277, 4.128, 12.303], [5.646, 5.99, 12.078], [2.819, 3.008, 11.318], [4.114, 3.868, 11.719], [9.06, 0.784, 10.366], [7.493, 2.953, 6.273], [2.731, 5.548, 15.936], [7.807, 7.186, 10.989], [10.226, 8.224, 10.291], [1.796, 1.502, 14.473], [9.209, 6.753, 8.639], [0.376, 6.528, 6.821], [5.028, 0.92, 8.889], [8.535, 9.773, 12.39], [9.854, 1.72, 9.304], [5.696, 10.062, 8.389], [9.309, 6.097, 7.191], [1.32, 4.409, 7.802], [1.485, 6.376, 15.26], [8.102, 10.32, 22.667], [10.363, 9.521, 17.862], [2.849, 2.584, 24.433], [6.353, 3.956, 22.957], [4.525, 3.122, 18.938], [1.382, 5.185, 19.004], [4.604, 6.539, 24.06], [0.621, 7.749, 19.586], [2.852, 3.954, 22.96], [4.449, 8.084, 20.294], [9.852, 9.206, 22.96], [6.76, 1.2, 20.511], [6.355, 5.394, 24.484], [6.621, 10.055, 19.163], [1.083, 6.218, 20.706], [8.101, 7.794, 22.476], [1.104, 6.541, 24.06], [1.1, 7.793, 22.476], [9.852, 7.835, 24.433], [6.191, 9.116, 20.868], [4.077, 9.79, 17.302], [6.354, 0.144, 24.483], [1.522, 3.01, 19.437], [2.181, 10.418, 17.5], [5.886, 6.451, 20.439], [7.339, 4.822, 18.764], [2.849, 7.834, 24.435], [4.764, 4.675, 14.167], [2.852, 9.205, 22.961], [8.104, 6.54, 24.059], [4.597, 7.793, 22.477], [9.732, 1.637, 16.606], [1.102, 1.291, 24.058], [1.102, 10.318, 22.67], [1.444, 9.796, 19.398], [8.354, 0.55, 18.76], [2.858, 9.227, 20.906], [2.051, 1.175, 19.873], [1.098, 2.542, 22.474], [8.138, 7.575, 13.906], [10.074, 10.196, 20.717], [7.842, 5.696, 20.454], [9.824, 7.509, 17.934], [9.852, 0.144, 24.483], [4.596, 2.542, 22.474], [8.913, 1.244, 20.546], [1.104, 5.07, 22.67], [2.853, 0.143, 24.484], [2.914, 3.805, 20.833], [6.35, 2.585, 24.429], [3.185, 6.427, 20.522], [4.58, 4.925, 20.026], [2.855, 5.392, 24.485], [4.603, 1.291, 24.058], [9.85, 2.585, 24.429], [4.603, 5.069, 22.67], [6.35, 7.835, 24.432], [9.853, 3.956, 22.958], [10.026, 2.626, 19.67], [8.103, 1.292, 24.056], [4.602, 10.318, 22.67], [8.156, 8.383, 17.172], [6.381, 2.728, 16.494], [6.352, 9.206, 22.959], [4.919, 1.926, 20.428], [8.098, 2.545, 22.473], [6.101, 3.807, 20.913], [8.83, 10.299, 16.824], [9.854, 5.394, 24.483], [8.428, 7.196, 19.418], [8.103, 5.071, 22.668], [6.626, 6.063, 15.842], [4.181, 3.737, 16.589], [5.085, 7.043, 14.492], [1.275, 1.383, 16.404], [6.614, 10.592, 16.901], [2.596, 6.549, 17.857], [3.063, 8.436, 18.617], [6.722, 6.747, 17.762], [8.441, 3.536, 17.142], [5.881, 8.461, 12.635], [10.575, 8.386, 13.28], [10.759, 5.677, 14.545], [4.779, 0.308, 19.132], [4.512, 5.646, 18.1], [9.838, 5.166, 20.926], [5.57, 8.422, 18.435], [8.72, 5.93, 14.971], [6.113, 0.268, 12.357], [0.997, 7.27, 16.578], [6.094, 1.025, 14.408], [2.02, 2.964, 17.506]]}, "notes_on_the_results": {"known_limit": "Where our DFT code holds a lanthanide's 4f shell in the core, it uses pslibrary's PAW files with an added f projector. That projector was set by agreement with VASP, so a repeat in VASP isn't wholly independent. "}, "run_times": ["melt and quench of 2 cells with the learned potential PET-MAD, 64 runs (164 atoms): 2,757 to 4,960 s each on 4 vCPUs (AMD EPYC, Intel Xeon).", "r²SCAN relaxation in our DFT code, 127 runs (164 atoms): 118 to 1,465 s each on 16 vCPUs (AMD EPYC, Intel Xeon).", "HSE06 single point in our DFT code, 4 runs (164 atoms): 840 to 1,235 s each on 16 vCPUs (Intel Xeon)."]}